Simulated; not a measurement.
{"formula": "NbPt2Cu", "space_group": "I4/mmm", "property": "plasma frequency and Fermi velocity", "method": {"name": "r²SCAN", "program": "The DFT code and BoltzTraP2 26.3.1", "known_error": "In our tests on 28 metals, its plasma frequencies missed the measured ones by 13% in the median and were mostly too high, most of all in the magnets Fe and FeSn, at 1.7 and 2.6 times the measured."}, "notes": ["BoltzTraP2 interpolated the bands from 725 irreducible k-points. The sums over the Fermi surface are at 300 K, without spin–orbit coupling. The plasma frequency is Drude's, unscreened. All electrons are taken to have one mean free path λ, which isn't calculated. Correlations that make electrons heavier are left out."], "values": {"plasma_frequency_eV": 3.12, "rms_fermi_velocity_1e5_m_per_s": 3.71, "resistivity_times_mean_free_path_1e-16_ohm_m2": 21.1, "lowest_plasma_frequency_eV": 3.01, "highest_plasma_frequency_eV": 3.34, "resistivity_times_mean_free_path_along_best_axis_1e-16_ohm_m2": 17.4, "resistivity_times_mean_free_path_along_worst_axis_1e-16_ohm_m2": 23.7}, "structure": {"cell": {"a": 3.915, "c": 7.742}, "sites": [["Nb", "2a", 0, 0, 0], ["Pt", "4d", 0, 0.5, 0.25], ["Cu", "2b", 0, 0, 0.5]], "relaxed_in": "r²SCAN", "starting_structure": "a calculated one from the Alexandria database"}, "ground_state": {"method": "r²SCAN", "program": "dft", "energy_above_hull_meV_per_atom": 26, "magnetic_order": "none"}, "notes_on_the_results": {"notes": ["The plasma frequency is 3.01 eV in the ab plane and 3.34 along c, with a root mean square of 3.12. On their own k-mesh, these sums have 0.40 states per eV and atom at the Fermi level.", "The resistivity times λ is 23.7 × 10⁻¹⁶ Ω m² in the ab plane and 17.4 along c, with a harmonic mean of 21.1.", "The remaining notes are on the crystal's structure and ground state.", "The crystal lies 26 meV per atom above another structure of this formula, one from OQMD in space group Pmmn."]}, "run_times": {"this_property": ["r²SCAN single point with band energies, 5 runs (4 atoms, 800 k-points): from 8 s (bands at 114 k-points) to 15 s (bands at 725 k-points) on 4 vCPUs (AMD EPYC), summing to 58 s.", "BoltzTraP2, band interpolation and Boltzmann transport, 3 runs (4 atoms, 5 bands): from 8 s (114 irreducible k-points) to 10 s (725 irreducible k-points) on 4 vCPUs, summing to 26 s.", "Together these used 5.6 vCPU-minutes."]}}